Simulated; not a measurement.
{"property": "migration barrier of a dopant or an impurity", "host": "HfSiO4", "host_structure": "zircon-type", "guest": "Cu", "defect": "interstitial Cu", "charge": 2, "unpaired_electrons": 1, "choice_of_charge": "A rough first look in r²SCAN tried the charges +2, +1 and 0. This one was taken as the lowest of those over part of the gap. It needn't be the stable one at a given Fermi level.", "definition": "The highest point of the lowest path that was found on which the guest can travel without end in at least one direction, counted from the defect's lowest form (a form is a relaxed local minimum), at a fixed charge and spin. As for diffusion in equilibrium, the path needn't pass through that form, though a guest that starts there has to get out of it first. The guest may take a host atom's site while that atom stays beside it (within 3.3 Å for the lowest form, unless the path has a lower one, and about 4.7 Å on the way, or 0.3 Å more in the larger cell). It leaves out the energy to form the defect, and any trapping at others.", "method": "Plane-wave PAW DFT in our DFT code, on the host's r²SCAN lattice, with the supercell fixed and all atoms free. Forms were relaxed from many starts and joined by climbing-image elastic bands, in r²SCAN at 420 eV, in 96 sites with one mean-value k-point. The search then went on from its low forms and hops in 324 sites with the Γ point. In all it took 64 relaxations and 29 bands in r²SCAN. r²SCAN's barrier is from single points on the deciding structures, at 520 eV with one mean-value k-point. HSE06's adds to each of those the change from r²SCAN to HSE06 in the 96-site cell, where both relaxed the forms and the bands. HSE06 had no search of its own. The number of unpaired electrons was held, and a path on which it changes could be lower. A charged cell has a uniform background, and no correction, which would nearly cancel in a barrier. There is no zero-point, thermal, spin–orbit or added dispersion term.", "known_errors": "Against measured barriers of interstitials, r²SCAN missed 13 in covalent semiconductors, mostly silicon, by 0.11 eV on average (at worst 0.75 too low); 5 of H, Li and He in TiO₂, SnO₂ and In₂O₃ by 0.42 eV on average (at worst 1.15 too low); and 10 loosely measured ones, most in nitrides, by 0.43 eV on average (at worst 1.15 too low). HSE06 did about as well. None was of a halogen or in HfO₂, ZrO₂ or Al₂O₃, and a measured barrier can include trapping or be along a harder direction. The search can miss a lower form or path. A second one, with other random starts and twice the effort, moved 3 of 97 barriers by over 0.1 eV. VASP, on the same structures, came within 0.02 eV of 18 r²SCAN barriers of closed-shell defects in hosts with a gap, on average, and 0.11 at worst.", "migration_barrier_eV": {"r2SCAN": 0.33, "HSE06": 0.33}, "r2SCAN_barrier_is_for_travel": "along [0 0 1]", "directions": {"about": "These are r²SCAN's as relaxed, and those by extent count from form A. Directions and planes are in the conventional cell, and stand for their equivalents, which together may span more dimensions than one path does. All but the lowest had a lighter search, and so are upper bounds.", "r2SCAN_barriers_by_extent_of_travel_eV": {"along [0 0 1]": 0.33, "in all three dimensions": 2.37}}, "path": {"about": "Structures and energies here are r²SCAN's as relaxed, before the final single points, and energies count from form A. A letter stands for all of a form's copies by symmetry, and a hop may be taken either way. Up to five of the lowest forms are listed, with those on the path. Other atoms than those named may lie well off their sites.", "forms": {"A": {"r2SCAN_energy_eV": 0.0, "is": "Cu between the sites. Nearest to the guest are 2 O at 1.85 to 1.86 Å and 4 O at 2.14 to 2.23 Å."}}, "hops": [{"hop": 1, "between": ["A", "A"], "largest_moves": "Cu by 1.6 Å", "r2SCAN_energies_along_it_eV": [0.0, 0.11, 0.33, 0.11, 0.0], "is_the_highest": true}], "a_sequence_of_hops_that_repeats": [1], "at_the_highest_saddle": "Nearest to the guest are 4 O at 1.91 to 1.92 Å."}, "r2SCAN_as_relaxed_by_sites_in_the_supercell_eV": {"96": 0.33, "324": 0.33, "96, for the larger cell's form and saddle": 0.33}, "structures": {"about": "The cells are the host's r²SCAN ones. The atoms are those within 4.5 Å of the guest, in Å from it, as r²SCAN relaxed them. The saddle needn't lie beside the lowest form.", "space_group": "I4_1/amd (141)", "conventional_cell_ang": [[6.582, 0.0, 0.0], [0.0, 6.582, 0.0], [0.0, 0.0, 5.971]], "supercell_ang": [[-9.872, 9.872, 8.957], [9.872, -9.872, 8.957], [9.872, 9.872, -8.957]], "lowest_form": ["Cu 0.00 0.00 0.00", "O 1.82 -0.24 0.26", "O -1.82 -0.23 -0.30", "O 0.41 1.76 -1.16", "O -0.41 -1.37 1.62", "O -0.42 1.79 1.13", "O 0.41 -1.39 -1.69", "Si -1.78 -1.55 0.74", "Si 1.77 -1.55 -0.79", "Hf 1.77 1.98 0.77", "Hf -1.77 1.98 -0.80", "O 1.66 0.64 2.60", "O -1.66 0.64 -2.64", "Hf 1.71 -1.48 2.27", "O 1.73 -2.68 0.34", "O -1.74 -2.68 -0.38", "Hf -1.70 -1.48 -2.31", "Si -1.66 1.84 2.22", "Si 1.65 1.83 -2.25", "O -2.86 1.90 1.13", "O 2.85 1.90 -1.16", "O -1.67 0.61 3.27", "O 1.66 0.61 -3.31", "O -2.90 -1.51 1.87", "O 2.90 -1.52 -1.90", "O 1.63 3.95 0.31", "O -1.64 3.96 -0.35", "O 0.42 -1.44 4.09", "O 3.76 1.87 1.16", "O -3.77 1.87 -1.19", "Hf -1.69 -1.44 3.77", "O 1.66 3.07 2.64", "O 3.73 -1.44 1.81", "O -0.43 -1.44 -4.13", "Hf 1.68 -1.44 -3.80", "O -1.67 3.07 -2.67", "O -3.73 -1.44 -1.85", "Si 1.65 1.84 3.71", "Si -1.65 1.84 -3.75"], "highest_saddle": ["Cu 0.00 0.00 0.00", "O 1.64 -0.33 -0.93", "O 0.33 -1.64 0.93", "O -1.85 -0.31 -0.42", "O 0.31 1.85 0.42", "Si 1.71 -1.71 0.00", "O -0.54 1.72 -1.87", "O -1.72 0.54 1.87", "Hf -1.91 1.91 0.00", "Si -1.80 -1.58 -1.51", "Si 1.58 1.80 1.51", "Hf 1.61 1.87 -1.55", "Hf -1.87 -1.61 1.55", "O -0.51 -1.52 -2.49", "O 1.52 0.51 2.49", "O 2.75 1.82 0.39", "O -1.82 -2.75 -0.39", "O 1.65 -2.80 -1.15", "O 2.80 -1.65 1.15", "O 1.54 0.54 -3.36", "O -0.54 -1.54 3.36", "Hf 1.55 -1.57 -3.04", "Hf 1.57 -1.55 3.04", "Si -1.75 1.75 -2.97", "Si -1.75 1.75 2.97", "O -2.98 1.80 -1.90", "O -1.80 2.98 1.90", "O -2.98 -1.54 -2.59", "O 1.54 2.98 2.59", "O -1.77 3.89 -0.42", "O -3.89 1.77 0.42", "O 1.53 3.86 -1.09", "O -3.86 -1.53 1.09", "O -1.76 0.53 -4.04", "O -0.53 1.76 4.04", "O 3.63 1.77 -1.92", "O -1.77 -3.63 1.92"]}, "warnings_in_any_run_including_those_set_aside": {"cutoff_below_recommended": "The cutoff of 420 eV is below the recommended 500 eV.", "lost_moment": "An atom or the cell lost its initial magnetic moment.", "changed_spin": "The magnetic moment of an atom or the cell changed by 0.3 Bohr magnetons between two SCF runs.", "changed_orbitals": "An atom's p, d or f electrons moved to other orbitals or atoms between two SCF runs.", "neb_electronic_states": "The barrier may be based on energies from two different electronic states."}, "run_times": ["a first look at one charge, with several r²SCAN relaxations side by side, in our DFT code (97 atoms): 506 s on 16 vCPUs (AMD EPYC).", "a stretch of the search, which is many r²SCAN relaxations and elastic bands, in our DFT code, 2 runs (97 atoms): 2,403 to 6,119 s each on 16 vCPUs (AMD EPYC).", "r²SCAN single point, in our DFT code, 2 runs (97 atoms): 29 to 37 s each on 16 vCPUs (AMD EPYC).", "a stretch of the search, which is many r²SCAN relaxations and elastic bands, in our DFT code (325 atoms): 2,478 s on 32 vCPUs (AMD EPYC).", "r²SCAN single point, at the higher cutoff and on the finer mesh, in our DFT code, 2 runs (325 atoms): 283 to 355 s each on 16 vCPUs (AMD EPYC).", "relaxations in r²SCAN and then in HSE06, in our DFT code (97 atoms): 222 s on 16 vCPUs (AMD EPYC).", "elastic bands in r²SCAN and then in HSE06, with their ends' relaxations, in our DFT code (97 atoms): 869 s on 16 vCPUs (AMD EPYC).", "HSE06 single point, in our DFT code (97 atoms): 181 s on 16 vCPUs (AMD EPYC)."]}